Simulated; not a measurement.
{"formula": "C2H3O7PU", "space_group": "P2_1/c", "property": "core-level shift in X-ray photoemission", "of": {"line": "C 1s", "reference": "graphite, in space group 194"}, "method": {"name": "r²SCAN without spin–orbit coupling, with a core electron taken out of one atom in a supercell of 112 atoms, and the valence electrons relaxed (ΔSCF). Our own script subtracts the reference crystal's result", "program": "VASP 6.6.1, with our DFT code and pydefect 0.10.1 for a charged supercell's images", "known_error": "In our tests on 16 lines of oxides with a gap, 11 shifts were 0.4 to 1.5 eV above the measured ones, by 1.1 on average, and the others, which were Ti's and those of the narrow-gap Bi₂O₂Se, were up to 0.8 below them."}, "notes": ["The hole leaves the supercell charged. The screening part includes a correction of +0.61 eV for its periodic images, with the electrons' permittivity of 2.7 to 3.1 that our DFT code gives in r²SCAN.", "Counted from the valence band's top, as the known error's measurements of such crystals are too, a shift tells as much of that top as of the atom's charge. Counted from the Fermi level, as most spectra are, the line would lie higher by up to that top's real distance from the conduction band. The top is r²SCAN's, whose error differs between kinds of state, so a small shift between two crystals with unlike tops may be the functional's.", "The f states of U are treated as ordinary bands, without spin–orbit coupling or a correction for their correlation. If they lie at the valence band's top, the energy, which is counted from there, is less sure than usual.", "The sites of C are numbered as the structure lists them, and a value without a site is the mean over its atoms.", "A positive shift is a higher binding energy than the reference's. The initial-state part is from the level's depth in the ground state, and the screening part is positive where the hole is screened less well than in the reference. Satellites, vibrations and surfaces are left out.", "The level's depth is from the crystal's own cell, and the screening part from two runs of the supercell with the same settings, with the hole and without. There the hole's atom is a species of its own, and the others may have softer PAW files.", "The reference was calculated at its measured structure.", "The remaining notes are on the crystal's structure and ground state.", "Where empty 5f levels set the gap, that in r²SCAN+rVV10 can be far narrower than a hybrid functional's, and we haven't tested it against measurement.", "With spin–orbit coupling a gap in r²SCAN+rVV10 is usually too narrow, so it needn't be nearer the real one than the gap without."], "caution": "The crystal's structure or ground state is in some doubt; see the notes after the results.", "values": {"binding_energy_from_the_valence_band_top_eV": 284.45, "binding_energy_shift_eV": 0.05, "initial_state_part_eV": -1.54, "screening_part_eV": 1.58, "binding_energy_from_the_valence_band_top_by_site_eV": {"C1": 282.47, "C2": 286.43}, "binding_energy_shift_by_site_eV": {"C1": -1.93, "C2": 2.03}, "initial_state_part_by_site_eV": {"C1": -3.28, "C2": 0.21}, "screening_part_by_site_eV": {"C1": 1.35, "C2": 1.82}, "counted_from": "the valence band's top", "reference_counted_from": "the Fermi level"}, "structure": {"cell": {"a": 6.679, "b": 7.118, "c": 13.97, "beta": 103.78}, "sites": [["U", "4e", 0.1452, 0.1681, 0.2375], ["H", "4e", 0.1077, 0.6228, 0.0441], ["H", "4e", 0.3433, 0.4967, 0.0683], ["H", "4e", 0.5007, 0.6293, 0.4422], ["C", "4e", 0.2717, 0.6294, 0.0812], ["C", "4e", 0.3658, 0.7084, 0.539], ["P", "4e", 0.2924, 0.6674, 0.2105], ["O", "4e", 0.0535, 0.2036, 0.1092], ["O", "4e", 0.1552, 0.6651, 0.7247], ["O", "4e", 0.1877, 0.5017, 0.2508], ["O", "4e", 0.2258, 0.1392, 0.3668], ["O", "4e", 0.379, 0.5533, 0.5787], ["O", "4e", 0.4301, 0.7547, 0.9599], ["O", "4e", 0.4846, 0.1957, 0.2362]], "relaxed_in": "r²SCAN+rVV10", "starting_structure": "a measured one from the Crystallography Open Database"}, "ground_state": {"method": "r²SCAN+rVV10", "program": "our DFT code", "energy_above_hull_meV_per_atom": 128, "magnetic_order": "none"}, "notes_on_the_results": {"notes": ["The remaining notes are on the crystal's structure and ground state.", "The ground state's band edges weren't searched for again with spin–orbit coupling, so its gap with that may be too wide."]}, "run_times": {"this_property": ["Our DFT code, r²SCAN DFPT permittivity and Born charges with their ground state (56 atoms, 36 k-points, 144-point k-mesh for the field's response in a reduced basis): 7.7 min on 16 vCPUs (AMD EPYC).", "pydefect, image-charge correction: 2 s on 4 vCPUs (AMD EPYC).", "Its runs, timed or not, include those on its reference."]}}